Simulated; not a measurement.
{"series": "Capture at the (+2/+1) level of Mg_C in diamond, alone and with a neighbouring defect", "what_changes": "the neighbour", "about": "These values are gathered from the members' own records, and the series may have further members that aren't given here. A pair of members is compared in the methods that have both. The methods disagree on it if two put it in opposite orders, each by more than any stated margin, and it's otherwise too close to tell if one is within that margin. Signs are counted likewise. A percentage is null where the mean size is within the margin. Agreement between methods doesn't show that they're right.", "quantities": [{"quantity": "the level above the valence band, in eV", "methods_and_checks": ["DFT, in supercells of 120 to 224 sites, with the screened hybrid HSE06, r²SCAN with 1/ε∞ of exact exchange (DD-r²SCAN), the middle-range hybrid HISS and plain r²SCAN. Each has its own band edges and its own curves, along the line between the two charges' minima. A small v is a vacancy. HSE06's levels passed their lab check, missing 55 measured ones, mostly in Si, Ge and GaN, by 0.13 eV on average (10% of the gap), while HISS's and r²SCAN's failed it. HSE06's differences within a host missed by 0.14 eV, nearly their own mean size, its only three in oxides were about 0.4 eV too shallow, and no gate oxide or silicon nitride was checked."], "members": [{"member": "Mg_C–C_i", "note": "Its own record has further notes. In Mg_C–C_i(+2), Mg has left its site. In Mg_C–C_i(+1), Mg has left its site.", "HSE06": 2.31, "DD-r²SCAN": 2.36, "HISS": 2.67, "r²SCAN": 1.73}, {"member": "Mg_C–O_C", "note": "Its own record has further notes. It's outside the gap in r²SCAN.", "HSE06": 0.42, "DD-r²SCAN": 0.39, "HISS": 0.57, "r²SCAN": -0.06}, {"member": "Mg_C–Mg_C", "note": "Its own record has further notes. In Mg_C–Mg_C(+2), Mg has left its site. In Mg_C–Mg_C(+1), Mg has left its site. It's outside the gap in HSE06, DD-r²SCAN, HISS and r²SCAN.", "HSE06": -0.27, "DD-r²SCAN": -0.14, "HISS": -0.03, "r²SCAN": -0.66}, {"member": "Mg_C–S_C", "note": "Its own record has further notes. It's outside the gap in r²SCAN.", "HSE06": 0.26, "DD-r²SCAN": 0.44, "HISS": 0.6}, {"member": "Mg_C–Sn_C", "note": "Its own record has further notes. In Mg_C–Sn_C(+2), Mg has left its site. In Mg_C–Sn_C(+1), Mg has left its site. It's outside the gap in r²SCAN.", "HSE06": 0.06, "DD-r²SCAN": 0.19, "HISS": 0.24, "r²SCAN": -0.25}]}, {"quantity": "the mean of the two charges' relaxation energies, in eV", "methods_and_checks": ["DFT, in supercells of 120 to 224 sites, with the screened hybrid HSE06, r²SCAN with 1/ε∞ of exact exchange (DD-r²SCAN), the middle-range hybrid HISS and plain r²SCAN. Each has its own band edges and its own curves, along the line between the two charges' minima. A small v is a vacancy. These missed their lab check: 20 in HSE06, mostly in GaN, were too large by 0.17 eV on average (53% of their mean), as an offset and not a factor, though changes within a host were good to 28%."], "members": [{"member": "Mg_C–C_i", "note": "Its own record has further notes. In Mg_C–C_i(+2), Mg has left its site. In Mg_C–C_i(+1), Mg has left its site.", "HSE06": 1.42, "DD-r²SCAN": 1.45, "HISS": 1.66, "r²SCAN": 1.25}, {"member": "Mg_C–O_C", "note": "Its own record has further notes. r²SCAN's rests on an extended curve.", "HSE06": 1.13, "DD-r²SCAN": 1.17, "HISS": 1.41, "r²SCAN": 1.1}, {"member": "Mg_C–Mg_C", "note": "Its own record has further notes. In Mg_C–Mg_C(+2), Mg has left its site. In Mg_C–Mg_C(+1), Mg has left its site."}, {"member": "Mg_C–S_C", "note": "Its own record has further notes. In HSE06, DD-r²SCAN and HISS Mg_C–S_C(+1) changes its electronic state on the way to the conduction band, probably as its remaining hole hops to the carrier's atom.", "HSE06": 0.29, "DD-r²SCAN": 0.31, "HISS": 0.32, "r²SCAN": 0.24}, {"member": "Mg_C–Sn_C", "note": "Its own record has further notes. In Mg_C–Sn_C(+2), Mg has left its site. In Mg_C–Sn_C(+1), Mg has left its site. r²SCAN's rests on an extended curve.", "HSE06": 0.09, "DD-r²SCAN": 0.09, "r²SCAN": 0.05}]}, {"quantity": "the classical barrier to capturing a hole, in eV, where the level is in the gap and the curves give one under 2.5", "methods_and_checks": ["DFT, in supercells of 120 to 224 sites, with the screened hybrid HSE06, r²SCAN with 1/ε∞ of exact exchange (DD-r²SCAN), the middle-range hybrid HISS and plain r²SCAN. Each has its own band edges and its own curves, along the line between the two charges' minima. A small v is a vacancy. These missed their lab check: half of 16 in HSE06 were 0.12 to 2.3 eV where the measured activation energy is under 0.09, so a high one doesn't show that the real capture is slow."], "members": [{"member": "Mg_C–C_i", "note": "Its own record has further notes. In Mg_C–C_i(+2), Mg has left its site. In Mg_C–C_i(+1), Mg has left its site."}, {"member": "Mg_C–O_C", "note": "Its own record has further notes.", "HISS": 0.08}, {"member": "Mg_C–Mg_C", "note": "Its own record has further notes. In Mg_C–Mg_C(+2), Mg has left its site. In Mg_C–Mg_C(+1), Mg has left its site."}, {"member": "Mg_C–S_C", "note": "Its own record has further notes. DD-r²SCAN's and HISS's rest on an extended curve.", "HSE06": 0.0, "DD-r²SCAN": 0.02, "HISS": 0.07}, {"member": "Mg_C–Sn_C", "note": "Its own record has further notes. In Mg_C–Sn_C(+2), Mg has left its site. In Mg_C–Sn_C(+1), Mg has left its site.", "HSE06": 0.0, "DD-r²SCAN": 0.04, "HISS": 0.06}]}]}